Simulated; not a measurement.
{"formula": "BiIn3S4", "space_group": "Cc", "property": "point defect", "of": {"defect": "S vacancy", "site": ["S", "4a", 0.3701, 0.2204, 0.0705]}, "method": {"name": "r²SCAN+rVV10 supercell at one k-point, searched from several starting structures in PBEsol, corrected for its size, and set against HSE06's band edges", "program": "VASP 6.6.1, with our DFT code for the band edges and the permittivity, and pydefect 0.10.1 for the correction", "known_error": "Seven anion vacancies' levels were 0.6 eV from measured ones on average; formation energies were 0.5 eV off for Schottky and Frenkel pairs, nearly all in halides, and a like calculation of neutral oxygen vacancies was 0.8 eV off."}, "notes": ["The remaining notes are on the crystal's structure and ground state.", "With spin–orbit coupling a gap in r²SCAN+rVV10 is usually too narrow, so it needn't be nearer the real one than the gap without."], "caution": "Some of these results are doubtful; see the notes after them.", "structure": {"cell": {"a": 13.401, "b": 7.148, "c": 8.696, "beta": 102.54}, "sites": [["Bi", "4a", 0, 0.0901, 0], ["In", "4a", 0.0297, 0.3911, 0.7802], ["In", "4a", 0.278, 0.0822, 0.6333], ["In", "4a", 0.3022, 0.3843, 0.287], ["S", "4a", 0.1734, 0.3974, 0.6315], ["S", "4a", 0.1995, 0.0974, 0.3321], ["S", "4a", 0.3701, 0.2204, 0.0705], ["S", "4a", 0.453, 0.2276, 0.7365]], "relaxed_in": "r²SCAN+rVV10", "starting_structure": "a calculated one from the Alexandria database"}, "values": {"host_band_gap_eV": 1.2, "stable_charges": [2, 0], "further_charges_may_be_stable": true, "transition_levels": [{"charges": "+2/0", "above_valence_band_eV": 0.89, "below_conduction_band_eV": 0.31}], "formation_energy_with_fermi_level_at_valence_band_top_eV": {"+2": -1.29, "0": 0.5}, "formation_energy_with_fermi_level_in_mid_gap_eV": -0.08, "growth_for_these_energies": {"favours_the_defect": "most", "chemical_potentials_from_elements_at_0_K_eV": {"S": -1.04}, "in_equilibrium_with": ["the phases into which the crystal would decompose, in its place", "solid In₂S₃ from the Materials Project", "solid InS from the Materials Project"]}, "opposite_growth": {"chemical_potentials_from_elements_at_0_K_eV": {"S": -1.0}, "in_equilibrium_with": ["the phases into which the crystal would decompose, in its place", "elemental Bi", "solid In₂S₃ from the Materials Project", "solid BiInS (structure by analogy)"], "adds_to_formation_energy_eV": 0.04}}, "ground_state": {"method": "r²SCAN+rVV10", "program": "our DFT code", "energy_above_hull_meV_per_atom": 118, "magnetic_order": "none"}, "notes_on_the_results": {"notes": ["Charges from +2 to 0 were calculated, in a supercell of 48 atoms whose images lie 10.4 Å apart. There, at one mean-value k-point, away from Γ, VASP relaxed nine defect structures with PBEsol, and then, with r²SCAN+rVV10, the best at each charge that the defect held. A relaxation stops, often at its first step in the second functional, once it is predicted to gain under 4 meV more in the first or 8 meV in the second, and that gain is counted. One that runs out of steps may have up to 50 meV left. The size correction (after Kumagai and Oba) uses a static permittivity of 15 to 21 by axis. Of three sites it is on the one that is lowest at a charge of +2, by 0.48 and 0.65 eV in PBEsol. Its other charges were started only there, and on another site its levels may differ. Of the four sites that S has, only three were calculated.", "Aligned by the mean electrostatic potential, HSE06's valence-band top lies 0.22 eV below r²SCAN+rVV10's, and its conduction-band bottom 0.09 eV above r²SCAN+rVV10's, whose gap is 0.89 eV with the supercell's settings. These values leave out spin–orbit coupling, which narrows the ground state's gap by 0.13 eV. Unless it is said below, a deep level stays put while those edges move, so its depth changes by that edge's shift.", "The level (+2/0) takes more than one electron at once (negative U), and there the charge +1 lies 0.26 eV higher by a hydrogen-like estimate.", "At a charge of +2, its 3 nearest In (at first 2.55 to 2.62 Å away) move by 0.2 to 0.8 Å outwards. At a charge of 0, its 3 nearest In (at first 2.55 to 2.62 Å away) move by up to 0.7 Å outwards and 0.5 Å inwards.", "These energies put the crystal 118 meV per atom above its competing phases of other formulas, so it is taken as level with them, which narrows the chemical potentials' range or fixes them.", "No run was made at a negative charge, since the search stops where PBEsol shows no level of the defect's own for more electrons, so such a state isn't ruled out.", "With the Fermi level less than 0.64 eV above the valence-band top its energy is below zero, so it would form until it had pushed the Fermi level back. No growth is in equilibrium with so unstable a crystal. Its own atoms' chemical potentials are on average 0.12 eV higher than those that are used, and one element's may be many times that, which would shift the formation energies, but not the levels.", "The remaining notes are on the crystal's structure and ground state.", "Spin–orbit coupling narrows the gap in r²SCAN+rVV10 little, if at all. In our tests on such compounds of Pb, Bi or Po, that gap was typically 20 to 30% narrower than HSE06's, which may itself be too wide."]}, "run_times": {"this_property": ["Our DFT code, r²SCAN single point, 2 runs (16 atoms): 21 s (30 k-points) and 37 s (120 k-points) on 4 vCPUs (Intel Xeon).", "Our DFT code, r²SCAN single point with band energies, 3 runs (16 atoms): from 15 s (48 k-points, bands at 4 k-points) to 47 s (72 k-points, bands at 22 k-points) on 4 vCPUs, summing to 1.8 min.", "Our DFT code, HSE06 single point with band energies (16 atoms, 36 k-points, bands at 1 k-point): 1.9 min on 16 vCPUs (AMD EPYC).", "Our DFT code, r²SCAN DFPT Γ-point phonons, permittivity and Born charges with their ground state (16 atoms, 72 k-points, 180-point k-mesh for the density and further k-points of its own for the field's response): 5.4 min on 16 vCPUs (Intel Xeon).", "pydefect, finite-size charge corrections, 8 runs: 2 s each on 4 vCPUs (Intel Xeon), summing to 16 s.", "Its runs, timed or not, include those on the perfect crystal, and any on an element, but not those behind its hull of competing phases."]}}